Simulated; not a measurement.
{"property": "XPS core-level shifts at a defect", "host": "monoclinic ZrO₂", "formula": "ZrO2", "space_group": "P2_1/c", "defect": "C on a site of O next to Sr on a site of Zr", "symbol": "C_O–Sr_Zr(-2)", "charge": -2, "series": ["Core-level shifts of C in monoclinic ZrO₂", "Core-level shifts of Sr in monoclinic ZrO₂", "Core-level shifts of the host's atoms around a guest on a site of O next to Sr on a site of Zr in monoclinic ZrO₂"], "method": "Every value is calculated by DFT, and not measured, in the plane-wave PAW program VASP 6.6.1. The cell has 144 sites, on a lattice from r²SCAN in our DFT code, with one mean-value k-point, a cutoff of 410 eV and the PAW files C, O, Sr_sv and Zr_sv. The start is the lowest state of this charge in an earlier search of many sites, shapes and spins, in r²SCAN and HSE06. Its relaxation is in the meta-GGA r²SCAN, as a closed shell. That state's bonds, charges and core levels are used to choose at most three atoms, within 5.5 Å of the defect. On that structure, r²SCAN, the screened hybrid HSE06 and the GGA PBEsol give each one's binding energy as the difference of two total energies (ΔSCF), without and with a whole core hole. Its electron leaves the cell, the valence electrons relax, and the atoms and the other core electrons are held. The hole has no spin, and there is no spin–orbit coupling. Such an energy holds a constant of the PAW file, so only its shift is given, from a reference in the same supercell. Our own code aligns each cell with the perfect one by its far atoms' core levels, and takes out the potential of a charged defect's images, as Kumagai and Oba's point charges (Phys. Rev. B 89, 195205) in the crystal's calculated static permittivity. Bader charges are from critic2, with the smooth valence density summed in the whole density's basins, so they can differ from all-electron ones. The warm-ups start from neutral atoms' density, which in a charged cell draws a harmless warning from VASP's mixer (BRMIX).", "definitions": "A positive shift is to a higher binding energy. It's that between two peaks of one sample, with one Fermi level, in the limit of few defects. A defect that moves the Fermi level also moves all the peaks together, which isn't counted. A charged defect's own potential is counted, with no screening by free carriers or by a nearby defect of the other sign. The initial-state part is from the Kohn–Sham core level in the ground state, and the screening part is the rest, which is negative where the electrons screen the hole better than at the reference. The final state is the one that an SCF with a closed shell reached, and there are no satellites, widths or intensities. Few atoms lie beside a dilute defect, so a shift doesn't show that its peak could be seen. A small v is a vacancy.", "lab_check": "This method missed its lab check, whose mark was a mean miss of 25%. On 36 shifts of a host's atom with one or two known bonds changed, r²SCAN's mean miss was 0.63 eV, or 56% of the measured shifts' mean size (59% in HSE06 and 52% in PBEsol). Of the 34 that were measured at 0.3 eV or more, it gave 33 the right sign and 1 almost no shift, but it gave the smaller shift of Si–H in silicon the wrong sign. All are lines of O, C, Si, Ge or As, so no metal's line was checked, and none was measured at a lone defect in a bulk crystal. They are of the same bond at a surface, at an interface or in a film, where its strain, screening and charge differ. Our shift was too large in 13 of the 14 where our defect was charged (mostly O–H), and too small in 15 of the 22 where it was neutral. On 6 shifts between two forms of a guest, mostly in heavily doped or implanted samples, r²SCAN's mean miss was 2.55 eV (89%), with every sign right. Most of that miss is from two shifts in SiO₂ between forms of opposite charge, which it made about 2.5 times too large.", "known_error": "In our tests in r²SCAN, a cell about twice as large moved 35 shifts at 16 charged defects by a mean 0.02 eV (1.5% of their mean size) and at most 0.08, and 12 shifts at 6 neutral ones by a mean 0.04 eV (6%) and at most 0.15, at a deep defect in silicon. A cutoff of 600 eV with harder PAW files for the light elements moved 20 shifts by a mean 0.01 eV (0.7%). Like atoms' core levels in the perfect cells differ by up to 0.04 eV, and mostly by under 0.01, so a shift of under 0.1 eV means little. Searching 61 defects again, with three times the random moves, found a lower state at 7 of their 183 stable charges (4%).", "lines": [{"line": "C 1s", "atom": "C1", "which": "the defect's own C", "neighbours_in_r²SCAN": "1 O at 1.55 Å, 3 Zr at 2.09 to 2.33 Å and 1 Sr at 2.54 Å", "Bader_charge_in_r²SCAN_e": -0.97, "against": "the line of C_i(+4) in the same crystal", "note": "With the hole in the reference the lowest empty level lies only 0.03 eV in r²SCAN and 0.03 eV in PBEsol above the highest filled one, at this k-point. So some charge may have fallen towards that hole, or another final state may lie close by, and this shift is less sure.", "shift_eV": {"r²SCAN": -9.88, "HSE06": -10.33, "PBEsol": -9.07}, "agreement_between_methods": "The three methods agree on the sign. They span 1.26 eV, or 13% of their mean size.", "parts_in_r²SCAN_eV": {"initial_state": -8.59, "screening": -1.29}, "alignment_and_images_included_in_r²SCAN_eV": -1.07, "reference_sites_in_r²SCAN": [{"neighbours": "3 O at 1.28 to 1.29 Å and 3 Zr at 2.48 to 2.87 Å", "Bader_charge_e": 2.27}]}, {"line": "Sr 3d", "atom": "Sr2", "which": "the defect's own Sr", "neighbours_in_r²SCAN": "6 O at 2.30 to 2.50 Å and 1 C at 2.54 Å", "Bader_charge_in_r²SCAN_e": 1.57, "against": "the line of Sr_Zr(-2) in the same crystal", "shift_eV": {"r²SCAN": 0.27, "HSE06": 0.26, "PBEsol": 0.24}, "agreement_between_methods": "The three methods agree on the sign. They span 0.03 eV, or 12% of their mean size.", "parts_in_r²SCAN_eV": {"initial_state": 0.37, "screening": -0.1}, "alignment_and_images_included_in_r²SCAN_eV": 0.01, "reference_sites_in_r²SCAN": [{"neighbours": "7 O at 2.28 to 2.47 Å", "Bader_charge_e": 1.58}]}, {"line": "O 1s", "atom": "O8", "which": "the O whose bonds the defect changes most, or one of several such, which is on or near a site of its own, 2.3 Å from the nearest part of the defect", "neighbours_in_r²SCAN": "2 Zr at 1.96 to 2.07 Å and 1 Sr at 2.35 Å", "Bader_charge_in_r²SCAN_e": -1.28, "against": "the line of O on the same kind of site in the perfect crystal", "shift_eV": {"r²SCAN": -0.92, "HSE06": -0.97, "PBEsol": -0.88}, "shift_from_the_mean_line_of_all_its_sites_eV": {"r²SCAN": -1.14, "HSE06": -1.22, "PBEsol": -1.1}, "agreement_between_methods": "The three methods agree on the sign. They span 0.09 eV, or 10% of their mean size.", "parts_in_r²SCAN_eV": {"initial_state": -0.94, "screening": 0.02}, "alignment_and_images_included_in_r²SCAN_eV": -0.35, "reference_sites_in_r²SCAN": [{"share": 0.5, "neighbours": "4 Zr at 2.15 to 2.27 Å", "Bader_charge_e": -1.36, "shift_from_the_mean_eV": 0.22}, {"is_this_atom's": true, "share": 0.5, "neighbours": "3 Zr at 2.05 to 2.16 Å", "Bader_charge_e": -1.3, "shift_from_the_mean_eV": -0.22}]}], "structure_in_r²SCAN": {"shape": "One C lies 0.79 Å from a 4-fold site of O, with 1 O at 1.55 Å, 3 Zr at 2.09 to 2.33 Å and 1 Sr at 2.54 Å. One Sr lies on a 7-fold site of Zr, with 6 O at 2.30 to 2.50 Å and 1 C at 2.54 Å. Those two atoms are 2.54 Å apart. The site of O that holds C is of kind 1 of 2, which has 4 Zr at 2.15 to 2.27 Å in the perfect crystal.", "largest_force_eV_per_Å": 0.04, "triplet_above_the_closed_shell_at_this_structure_and_k_point_eV": 2.07, "nearest_and_most_shifted_atoms": {"columns": "atom, x, y and z (Å from the defect's middle), Bader charge (e), and initial-state shift (eV; C 1s, O 1s, Sr 3d and Zr 3d) from its own site in the perfect crystal, or for one of the defect's own atoms from its reference", "rows": ["C1 -0.642 0.760 -0.793 -0.97 -8.59", "Sr2 0.642 -0.760 0.793 +1.57 +0.37", "O3 -1.994 1.174 -1.427 -1.19 +1.04", "Zr4 -1.636 1.806 0.716 +2.46 -1.26", "Zr5 -1.062 -0.684 -2.281 +2.48 -1.15", "O6 2.643 0.247 1.310 -1.29 -0.82", "Zr7 1.028 2.102 -1.702 +2.57 -0.51", "O8 1.935 -2.616 0.158 -1.28 -0.94", "O9 -0.529 0.788 2.278 -1.34 -0.56", "O10 -1.019 -2.116 2.019 -1.36 -0.78", "O11 -0.498 -2.176 -0.888 -1.35 -0.79", "O12 1.497 -1.587 2.995 -1.28 -0.72", "O13 -0.461 3.408 -0.657 -1.34 -0.53", "O14 0.536 0.600 -3.223 -1.36 -0.43", "O15 -2.795 0.203 1.285 -1.30 -0.41", "O16 1.839 2.751 0.215 -1.32 -0.30"]}, "references": {"C_i(+4)": "One C lies between the sites, with 3 O at 1.28 to 1.29 Å and 3 Zr at 2.48 to 2.87 Å.", "Sr_Zr(-2)": "One Sr lies on a 7-fold site of Zr, with 7 O at 2.28 to 2.47 Å."}, "primitive_cell_Å": ["5.1534 0.0000 -0.0098", "0.0000 5.2249 0.0000", "-0.8617 0.0000 5.2606"], "supercell_matrix": [[-1, -2, -1], [1, -2, 1], [-2, 1, 1]], "nearest_image_Å": 12.5}, "run_times": ["r²SCAN relaxation in VASP, with core levels and a triplet's single point, 3 runs (144 to 145 atoms): 816 to 2,441 s each on 16 vCPUs (AMD EPYC).", "r²SCAN relaxation of the perfect cell in VASP, with core levels and Bader charges (144 atoms): 405 s on 16 vCPUs (AMD EPYC).", "r²SCAN single point in VASP, and its Bader charges in critic2, 4 runs (144 to 145 atoms): 234 to 344 s each on 16 vCPUs (AMD EPYC, Intel Xeon).", "r²SCAN single points without a core hole and with each, in VASP, from a semilocal warm-up, 4 runs (144 to 145 atoms): 569 to 951 s each on 16 vCPUs (AMD EPYC, Intel Xeon).", "HSE06 single point without a core hole, in VASP, from a semilocal warm-up, 4 runs (144 to 145 atoms): 1,072 to 1,571 s each on 16 vCPUs (AMD EPYC, Intel Xeon).", "HSE06 single point with a core hole, in VASP, from a semilocal warm-up, 7 runs (144 to 145 atoms): 1,024 to 1,860 s each on 16 vCPUs (AMD EPYC).", "PBEsol single points without a core hole and with each, in VASP, from a semilocal warm-up, 4 runs (144 to 145 atoms): 274 to 682 s each on 16 vCPUs (AMD EPYC).", "PBEsol single point without a core hole, in VASP, from a semilocal warm-up (144 atoms): 140 s on 16 vCPUs (AMD EPYC)."]}